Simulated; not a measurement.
{"formula": "Th2PuN5", "space_group": "C2/c", "property": "magnetic ordering temperature, exchange couplings and magnons", "method": {"name": "r²SCAN fit to collinear orders' energies, with a classical Monte Carlo", "program": "The DFT code and UppASD 6.0.2", "known_error": "Our tests had too few crystals with such spins to give its error."}, "notes": ["These values belong to the calculated collinear order, which may well not be the real one, and another order would have others.", "The couplings are from the energies of collinear orders, with the relaxed crystal held. 16 runs were made, in cells of up to 32 atoms. The k-meshes have 36 to 72 points.", "The Curie–Weiss temperature is much rougher than an ordering temperature, and can have the wrong sign where couplings compete.", "With the same couplings, quantum spins S would have mean-field and Curie–Weiss temperatures (S + 1)/S times as large as these classical ones.", "The remaining notes are on the crystal's structure and ground state.", "A partly filled 5f shell has several states in r²SCAN, and a calculation can end in one that is up to 0.1 eV per atom above the lowest, with another gap and another ranking of the magnetic orders.", "r²SCAN puts the filled 5f levels of plutonium too high and the empty ones too low, so the real gap may be much wider than r²SCAN's.", "With spin–orbit coupling a gap in r²SCAN is usually too narrow, so it needn't be nearer the real one than the gap without.", "r²SCAN can choose the wrong magnetic order, or give one to a crystal that really has none."], "caution": "Some of these results are doubtful; see the notes after them.", "values": {"neel_temperature_K": null}, "structure": {"cell": {"a": 11.72, "b": 5.636, "c": 7.929, "beta": 110.56}, "sites": [["Th", "8f", 0.1682, 0.4661, 0.3291], ["Pu", "4a", 0, 0, 0], ["N", "4e", 0, 0.1663, 0.25], ["N", "8f", 0.1289, 0.2269, 0.0276], ["N", "8f", 0.1559, 0.2522, 0.6012]], "relaxed_in": "r²SCAN", "starting_structure": "a calculated one from the Alexandria database"}, "ground_state": {"method": "r²SCAN", "program": "dft", "energy_above_hull_meV_per_atom": 60, "magnetic_order": "antiferromagnetic"}, "notes_on_the_results": {"notes": ["Because of the f moments of Pu, none of the figures below is given as a value.", "They are fitted to E = −Σ J e·e over pairs of unit vectors, so a positive J favours parallel spins. There are 7 couplings, out to 7.9 Å, which take in those of longer bonds. The fit misses the energies by 0.04 meV per spin, where those energies span 7.8 meV per spin. The spins are Pu 1.0 μB, by the orders' net moments. Spin–orbit coupling is left out, and the functional describes the f moments of Pu badly, so what follows may be far from the truth.", "The chief couplings in meV, each with the first atom's number of such neighbours and how their spins lie: Pu–Pu +3.54 (2 at 3.96 Å, parallel), −0.16 (2 at 5.64 Å, parallel), −0.16 (4 at 6.46 Å, opposed), −0.27 (2 at 6.50 Å, opposed), −0.15 (2 at 6.50 Å, opposed), −0.04 (4 at 6.89 Å, parallel), +0.37 (2 at 7.93 Å, parallel).", "All of one atom's couplings add up to: Pu +8.83 meV. In such a sum each counts as positive where it favours this order. In the model, parallel spins lie 1.5 meV per spin above this order, with the structure held.", "Cooled in UppASD, the model ends in a spiral or canted state, 0.02 meV per spin below this order. That gain is 0.4% of the cooled state's energy. In that state the Pu–Pu pairs at 5.64 Å that are parallel in this order have a mean cosine of +0.22, and the Pu–Pu pairs at 6.50 Å that are opposed in this order have a mean cosine of −0.78. The gain is under twice what the fit misses its own energies by, so it doesn't show which state is really lower.", "In a classical Monte Carlo (UppASD) the cooled state orders at 14 K, against 34 K in mean field. That state isn't the collinear order that was calculated, but is nearly level with it and has no net moment either. The Curie–Weiss temperature is +23 K for these classical spins.", "The remaining notes are on the crystal's structure and ground state.", "The ground state's moments on plutonium are the spins alone, without the orbital moments that spin–orbit coupling brings. The real moments on plutonium, and their order, may be quite different, or they may vanish."]}, "run_times": {"this_property": ["r²SCAN single point, 16 runs (spin-polarised): from 21 s (16 atoms, 72 k-points) to 2.7 min (32 atoms, 45 k-points) on 16 vCPUs, summing to 20 min.", "UppASD, classical Heisenberg Monte Carlo temperature scan with the model's ground state (4 spins and 36 couplings per cell, supercells of some thousands of spins): 22 s on 16 vCPUs (Intel Xeon).", "Together these used 5.3 vCPU-hours."]}}